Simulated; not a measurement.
{"formula": "Cu5As", "space_group": "P-62m", "property": "orbital make-up of the electronic states", "method": {"name": "r²SCAN, with Löwdin's projections of the states", "program": "our DFT code", "known_error": "In our tests on 61 crystals, our DFT code and VASP agreed within 0.05 eV on a centre and 1 point on a share nine times in ten, but another choice of orbitals often changes a share by 10 to 60% of itself, and typically moves a centre by 0.1 eV, or by 0.3 for an early metal's d and 0.7 for a metal's p."}, "notes": ["Our DFT code projects the states on free atoms' orbitals, made orthogonal by Löwdin's method, and our own script averages over energy, so counts and shares are approximate.", "A shell's centre is the mean energy of the middle 80% of its filled states, over all its element's atoms, and its marks are the means around their 10% and 90% points. Its count includes its share of the bonds, so a formally empty shell has one too.", "Energies are from the Fermi level, and states are counted down to −12 eV, or −17 for As 4s and As 4p. A shell may have gaps between its marks, so its centre is a mean and needn't be a level. Weight in a distant band can pull a mark far out, and the centre too.", "Densities of states are of both spins, and are converged to about 5%, except beside narrow peaks and in dips. Those at the Fermi level are averaged over about 0.1 eV, so beside a steep edge they take in its tail.", "The rest of the states lies in shells that aren't named, such as most elements' outer s, or in no orbital, as between the atoms. Most metals' empty p shells aren't projected on, so their neighbours' counts and shares take in part of that weight."], "caution": "The crystal's structure or ground state is in some doubt; see the notes after the results.", "structure": {"cell": {"a": 4.532, "c": 4.143}, "sites": [["Cu", "2c", "1/3", "2/3", 0], ["Cu", "3g", 0.3372, 0, 0.5], ["As", "1a", 0, 0, 0]], "relaxed_in": "r²SCAN", "starting_structure": "a calculated one from the Alexandria database"}, "values": {"filled_shells": {"Cu 3d": {"electrons_per_atom": 9.8, "centre_eV": -3.1, "lower_mark_eV": -4.6, "upper_mark_eV": -1.9}, "As 4s": {"electrons_per_atom": 1.8, "centre_eV": -11.53, "lower_mark_eV": -13.2, "upper_mark_eV": -2.4}, "As 4p": {"electrons_per_atom": 4.1, "centre_eV": -4.82, "lower_mark_eV": -7.5, "upper_mark_eV": -0.7}}, "states_at_the_fermi_level_per_eV_per_atom": 0.35, "mean_states_per_eV_per_atom_in_ranges_from_the_fermi_level": {"−1.5 to 0 eV": 0.41, "−0.3 to 0 eV": 0.41, "0 to 0.3 eV": 0.28, "0 to 1.5 eV": 0.21}, "shares_at_the_fermi_level_percent": {"Cu 3d": 31, "As 4p": 29, "As 4s": 4, "the rest": 37}, "states_at_the_fermi_level_per_eV_per_atom_of_its_element": {"Cu 3d": 0.13, "As 4s": 0.079, "As 4p": 0.61}}, "ground_state": {"method": "r²SCAN", "program": "our DFT code", "energy_above_hull_meV_per_atom": 47, "magnetic_order": "none"}, "notes_on_the_results": {"notes": ["Within 1.5 eV of the Fermi level the density of states, per eV and atom and averaged over about 0.1 eV, is highest (0.67) at the lower end of that range. Within 1.5 eV of the Fermi level it is lowest (0.13) at +0.70 eV.", "The remaining notes are on the crystal's structure and ground state.", "Another structure of this formula, one from Alexandria in space group Cmmm, lies 13 meV per atom below the crystal."]}, "run_times": {"this_property": ["Our DFT code, r²SCAN single point with density of states (6 atoms, 9×9×9 k-mesh, 4,624-point k-mesh for the density of states): 75 s on 4 vCPUs (Intel Xeon)."]}}